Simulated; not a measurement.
{"formula": "KCoMnCl5", "space_group": "C2/c", "property": "effective masses", "method": {"name": "r²SCAN+U+rVV10 without spin–orbit coupling or phonons, as the bare bands' conductivity masses, averaged over each edge's carriers at 300 K", "program": "The DFT code and BoltzTraP2 26.3.1"}, "notes": ["A carrier's mass is the harmonic mean over directions.", "The distance to the next band is the least at one k-point, among the states within 0.1 eV of the edge.", "The masses are averaged over magnetic domains.", "The moments are held in their order, which a real crystal may have lost at 300 K. Another order, even of nearly the same energy, can halve or double a heavy mass.", "Values are capped at 50 mₑ. A heavier mass is only rough, and the interpolation's noise can make it far too light.", "These masses can depend strongly on the U, and with the same U two codes differed by a quarter in one of our tests. Real carriers in such a crystal may hop as small polarons, which are left out.", "The remaining notes are on the crystal's structure and ground state.", "A non-collinear magnetic order, of which none was calculated, may be lower.", "In our tests on five chlorides and bromides, the gap in r²SCAN with a U was up to 1.5 eV too narrow.", "r²SCAN+U+rVV10 can choose the wrong magnetic order, or give one to a crystal that really has none."], "caution": "Some of these results are doubtful; see the notes after them.", "structure": {"cell": {"a": 8.495, "b": 11.391, "c": 9.063, "beta": 111.8}, "sites": [["K", "4e", 0, 0.3467, 0.25], ["Co", "4e", 0, 0.6847, 0.25], ["Mn", "4a", 0, 0, 0], ["Cl", "4e", 0, 0.0772, 0.25], ["Cl", "8f", 0.1188, 0.2037, 0.6113], ["Cl", "8f", 0.1868, 0.4297, 0.9448]], "relaxed_in": "r²SCAN+U+rVV10 (U = 2.3 eV on Co and 1.7 eV on Mn)", "starting_structure": "a calculated one from the Alexandria database"}, "values": {"electron_mass_mₑ": 34, "electron_masses_by_direction_mₑ": {"along b": 22, "at 15° from a": 36, "at 15° from the normal to the ab plane": "over 50"}, "electron_density_of_states_mass_mₑ": 14, "effective_density_of_conduction_states_at_300_K_per_cm3": 1.3e+21, "distance_to_the_next_conduction_band_of_its_spin_eV": 0.0, "hole_mass_mₑ": 5.4, "hole_masses_by_direction_mₑ": {"along c": 2.5, "along b": 9.9, "normal to the bc plane": 20}, "hole_density_of_states_mass_mₑ": 5.6, "effective_density_of_valence_states_at_300_K_per_cm3": 3.4e+20, "distance_to_the_next_valence_band_of_its_spin_eV": 0.01}, "ground_state": {"method": "r²SCAN+U+rVV10", "program": "dft", "energy_above_hull_meV_per_atom": 35, "magnetic_order": "antiferromagnetic"}, "notes_on_the_results": {"notes": ["Electrons: 21.5 mₑ along b, 36.5 at 15° from a and 65 at 15° from the normal to the ab plane, with a harmonic mean of 33.6. Their density-of-states mass, with all bands and valleys, is 13.9 mₑ. At the edge's own wavevector, the next band of its spin lies 0.04 eV higher. Among the states within 0.1 eV of the edge, that vertical distance falls to zero.", "The magnetic cell is twice as large as the crystal's primitive cell. That folds the bands, so the next band can be the same one, brought from another wavevector.", "The remaining notes are on the crystal's structure and ground state.", "In rougher runs, whose k-points may differ, another magnetic order lies only 0.8 meV per Co or Mn atom above the one that is given, and has a gap in r²SCAN+U+rVV10 that is about 0.4 eV narrower."], "on_the_method": {"known_error": "We have no test on magnets or on bands as narrow as its electrons' and holes', whose masses depend strongly on the functional and the U, and whose real carriers often hop as small polarons."}}, "run_times": {"this_property": ["r²SCAN+U+rVV10 single point with band energies, 7 runs (32 atoms, 64 k-points, spin-polarised): from 80 s (bands at 133 k-points) to 6.7 min (bands at 160 k-points) on 16 vCPUs, summing to 26 min.", "BoltzTraP2, band interpolation and Boltzmann transport (32 atoms, 20 bands, 264 irreducible k-points): 5 s on 4 vCPUs (AMD EPYC).", "Together these used 7.0 vCPU-hours."]}}